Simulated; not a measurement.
{"fragment": "Co(iPr-amd)2", "formula": "CoC16H34N4", "abbreviations": {"iPr-amd": "N,N'-diisopropylacetamidinate, C8H17N2"}, "face": "CoSi₂(110)", "about": "Part of a network of reactions for the thermal atomic layer deposition of CoSi2 on itself. The slab was cut from the crystal at rev-vdW-DF2's lattice (a = 5.349 Å), and is 7.6 Å thick, with its lowest 60% of atoms held and Co and Si outermost. In rev-vdW-DF2 its surface energy is 16% above that of the lowest face that was tried, (111), at chemical potentials midway between those of the film's equilibria with its two neighbouring solids. In rev-vdW-DF2's tests of this slab with Cl, CO and an adatom, a finer k-mesh than the energies' moved an energy of adsorption by up to 0.03 eV (1.8%), a wider cell (where the site was the same) by 0.02 eV (1.3%), and more held layers by 0.03 eV (1.8%), where the percentages are of those energies' mean size.", "method": "Plane-wave PAW DFT. rev-vdW-DF2 made the structures and vibrations, from starts that learned potentials proposed, and r²SCAN+rVV10, optB88-vdW and RPBE are single points on those structures. optB88-vdW is close kin to rev-vdW-DF2, so their agreement shows little, and RPBE has no dispersion, so it binds large fragments too weakly. A star marks what is adsorbed. Each fragment is alone in its cell on a clean face, where a film that grows is crowded and rough. Energies are electronic, with no zero-point energy unless they say so. The slab is Co40Si80, with its lowest 72 atoms held, in a cell of 1.62 nm² by 27.5 Å, with a dipole correction. Its k-mesh is 2×2 shifted for structures and 2×2 shifted for energies, which are extrapolated from a Gaussian smearing of 0.2 eV. Each energy had a search for lower electronic states. rev-vdW-DF2's also tested for a magnet, and the other methods have spin only where it found one. Free molecules and solids were relaxed in rev-vdW-DF2 too, in cells and meshes of their own, and each method has one cutoff for them and the slab. Atoms count as bonded within 1.22 times the sum of their covalent radii plus 0.1 Å, and hollows of different stacking aren't told apart. Wavenumbers are with the slab held still, so by the reduced mass the stretch of a bond to one of its atoms is too low, by up to about half where that atom is much the lighter.", "search": "The learned potential PET-MAD relaxed 112 starts, which were made by bringing the free molecule down onto the face, and as that could put its centre on the slab, 72 more that were docked. It then tried 96 changes to the lowest. Another learned potential relaxed 144 more starts. DFT relaxed 4 of the proposed structures.", "known_errors": ["Against 9 binding energies of H, O and small molecules on Ru, Rh and Ir, derived from measurements, the mean absolute error was 0.33 eV (29% of the mean size) in rev-vdW-DF2, 0.49 (43%) in r²SCAN+rVV10, 0.33 (29%) in optB88-vdW and 0.29 (25%) in RPBE. In rev-vdW-DF2, all of them were too strong. RPBE's error is mostly that of NH₃ and two alkanes, which it binds too weakly or not at all. In rev-vdW-DF2, 7 differences between them of over 0.2 eV (0.61 on average) were 25% off, and 100% had the right sign. So rev-vdW-DF2 missed our pass mark (0.2 eV and 25%, with differences under 50% off and 85% right in sign). Trends between faces are barely tested. No measured case had a halogen, a precursor or a large ligand, or was on Mo or a compound.", "In all 26 whole reactions that were checked against tabulated enthalpies (of metal halides, carbonyls and RuO₄), all four methods put the way from the gaseous precursor to the film too far uphill, by a mean 1.6 to 1.9 eV a molecule (47% to 57% of the mean size). Their spread doesn't show this error, and how it's shared among the steps is unknown.", "A random 75 early fragments were searched again, about three times as hard and from another seed. In rev-vdW-DF2 that found a state over 0.1 eV lower (3% of a mean formation energy) in 6 of them, by at most 0.8 eV. The larger ones among them had had about 50 to 65 starts on PET-MAD, where later ones have 112."], "adsorption_energy_eV": {"reaction": "Co(iPr-amd)2(g) → Co(iPr-amd)2*", "unpaired_electrons_in_the_gas": 1, "rev-vdW-DF2": -2.75, "r²SCAN+rVV10": -2.38, "optB88-vdW": -2.88, "RPBE": 0.94, "range": "3.82 eV, 171% of their mean size (0.50 eV without RPBE)", "signs": "differ, but only by RPBE's"}, "formation_energy_eV": {"reaction": "Co(solid) + 16 CH4(g) + 4 NH3(g) → Co(iPr-amd)2* + 21 H2(g)", "rev-vdW-DF2": 12.51, "r²SCAN+rVV10": 14.19, "optB88-vdW": 12.01, "RPBE": 19.38, "range": "7.37 eV, 51% of their mean size (2.18 eV without RPBE)", "signs": "agree"}, "desorption": {"about": "Whole, by detailed balance with an ideal gas, assuming that every collision sticks with no barrier, on 15 sites a nm². It may react sooner. The adsorbate's atoms vibrate harmonically on a rigid slab, with imaginary modes and those under 50 cm⁻¹ raised to that, which understates the entropy of what is loosely bound.", "°C": [200, 300, 400], "rev-vdW-DF2_zero_point_change_on_adsorbing_eV": 0.04, "free_energy_of_adsorption_at_10_Pa_eV": {"rev-vdW-DF2": [-0.91, -0.52, -0.15], "r²SCAN+rVV10": [-0.53, -0.15, 0.22], "optB88-vdW": [-1.03, -0.65, -0.27]}, "log10_rate_constant_per_s": {"rev-vdW-DF2": [-6.0, -1.0, 2.5], "r²SCAN+rVV10": [-2.1, 2.2, 5.2], "optB88-vdW": [-7.4, -2.1, 1.5], "range": [5.3, 4.3, 3.7]}, "unbound_at_this_structure_or_too_weakly_bound_for_a_rate_in": ["RPBE"]}, "in_rev-vdW-DF2": {"bonded": "Co to 2 Co and 2 Si; N to 1 Co (×2)", "bonds_to_the_slab_Å": {"Co1–Si(s)": [2.22, 2.29], "Co1–Co(s)": [2.49, 2.49], "N7–Co(s)": [2.04], "N45–Co(s)": [2.02]}, "own_bonds_Å": {"C2–C6": 1.51, "Co1–N7": 1.96, "C6–N7": 1.43, "N7–C8": 1.51, "C8–C10": 1.54, "C8–C14": 1.53, "C6–N18": 1.29, "N18–C19": 1.47, "C19–C21": 1.53, "C19–C25": 1.54, "C29–C33": 1.5, "Co1–N34": 2.26, "C33–N34": 1.29, "N34–C35": 1.48, "C35–C37": 1.52, "C35–C41": 1.53, "Co1–N45": 1.96, "C33–N45": 1.42, "N45–C46": 1.51, "C46–C48": 1.53, "C46–C52": 1.54}, "bader_charge_e": -0.37, "bader_charges_e": {"Co1": 0.43, "C2": -0.0, "C6": 0.96, "N7": -0.99, "C8": 0.3, "C10": 0.01, "C14": 0.01, "N18": -1.11, "C19": 0.34, "C21": 0.02, "C25": 0.03, "C29": -0.0, "C33": 0.97, "N34": -1.11, "C35": 0.33, "C37": 0.02, "C41": 0.03, "N45": -1.01, "C46": 0.31, "C48": 0.01, "C52": 0.01}, "work_function_eV": {"clean": 5.1, "with_it": 3.81}, "d_band_centre_of_the_bonded_atoms_when_clean_eV": -1.15, "largest_move_of_a_slab_atom_Å": 0.26, "wavenumbers_cm-1": "36 45 61 63 71 79 90 103 116 127 127 133 139 152 159 166 168 180 182 192 202 206 212 228 233 241 248 256 272 275 277 283 294 302 304 309 314 329 346 378 387 400 403 415 423 451 459 485 489 551 554 606 620 663 667 778 780 784 786 854 859 890 890 898 902 906 908 915 917 926 932 935 946 990 996 1009 1010 1074 1076 1089 1094 1099 1103 1112 1114 1131 1137 1145 1152 1185 1220 1259 1269 1276 1280 1310 1319 1335 1337 1338 1339 1342 1343 1345 1347 1360 1362 1363 1366 1405 1407 1410 1412 1423 1424 1427 1428 1429 1433 1434 1437 1443 1444 1447 1451 1452 1454 1458 1460 1580 1585 2838 2860 2927 2928 2932 2932 2935 2936 2940 2940 2947 2953 2975 2986 2990 2994 2995 2997 2998 2999 3002 3006 3010 3011 3012 3013 3015 3019 3022 3033 3038 3039 3042 3044", "poses_and_their_eV_above_it_on_the_structures_mesh": [["Co to 2 Co and 2 Si; N to 1 Co (×2)", 0.0], ["Co to 2 Co and 2 Si; N to 1 Co (×2)", 0.33], ["Co to 1 Si; N to 1 Co (×2)", 0.44], ["Co to 1 Co and 1 Si; N to 1 Si (×2); C to 1 Co; N to 1 Co", 0.44]], "structure_Å": "Co1 0.00 0.00 1.77; C2 -0.02 4.02 3.06; H3 -0.92 4.62 2.88; H4 0.79 4.41 2.42; H5 0.28 4.17 4.11; C6 -0.31 2.56 2.78; N7 0.75 1.74 2.26; C8 1.95 1.70 3.18; H9 2.58 0.93 2.71; C10 2.81 2.97 3.30; H11 3.82 2.66 3.61; H12 2.92 3.51 2.35; H13 2.43 3.66 4.06; C14 1.54 1.24 4.58; H15 0.98 0.30 4.55; H16 2.43 1.11 5.21; H17 0.91 2.00 5.07; N18 -1.43 1.98 2.99; C19 -2.58 2.73 3.53; H20 -2.73 3.66 2.93; C21 -3.86 1.89 3.41; H22 -3.98 1.48 2.40; H23 -3.84 1.05 4.13; H24 -4.74 2.51 3.63; C25 -2.38 3.11 5.00; H26 -2.17 2.21 5.60; H27 -1.55 3.82 5.15; H28 -3.29 3.58 5.40; C29 -0.19 -3.74 3.23; H30 -0.49 -3.83 4.29; H31 -0.97 -4.22 2.62; H32 0.74 -4.31 3.10; C33 -0.01 -2.31 2.84; N34 1.06 -1.60 2.96; C35 2.31 -2.21 3.49; H36 2.46 -3.16 2.93; C37 3.54 -1.34 3.26; H38 3.57 -0.93 2.24; H39 4.44 -1.94 3.40; H40 3.58 -0.51 3.98; C41 2.19 -2.53 4.98; H42 1.99 -1.61 5.55; H43 1.40 -3.25 5.21; H44 3.14 -2.95 5.34; N45 -1.06 -1.57 2.24; C46 -2.27 -1.41 3.12; H47 -2.87 -0.65 2.59; C48 -1.88 -0.87 4.50; H49 -1.25 -1.60 5.04; H50 -1.34 0.08 4.41; H51 -2.78 -0.72 5.10; C52 -3.13 -2.67 3.30; H53 -2.73 -3.32 4.09; H54 -3.23 -3.26 2.38; H55 -4.15 -2.37 3.59; Co(s) -1.16 -1.57 0.23; Co(s) 1.03 1.67 0.24; Si(s) 1.05 -0.69 -0.06; Si(s) -1.24 0.83 0.03"}, "doubts": ["Some of these results are doubtful; see the notes after them."], "notes_on_the_results": {"doubts": ["Each method takes the free molecule at its own lowest spin, with 1 unpaired electron in rev-vdW-DF2, but 3 in r²SCAN+rVV10 and 3 in RPBE. On the surface they all began from rev-vdW-DF2's spin, so one that favours another may bind it too weakly, by up to several tenths of an eV."]}, "run_times": ["a search for a fragment's poses with the learned potential PET-MAD (175 atoms): 4,713 s on 16 vCPUs (AMD EPYC).", "relaxations with a learned potential, and not DFT (175 atoms): 60 s on one shared H100.", "rev-vdW-DF2 relaxation of a slab, 5 runs (120 to 175 atoms): 55 to 1,682 s each on 16 vCPUs (AMD EPYC, Intel Xeon).", "rev-vdW-DF2 single point on a slab, with a search for lower electronic states, 3 runs (120 to 175 atoms): 70 to 650 s each on 16 vCPUs (AMD EPYC, Intel Xeon).", "r²SCAN+rVV10 single point on a slab, with a search for lower electronic states, 2 runs (120 to 175 atoms): 239 to 456 s each on 16 vCPUs (AMD EPYC, Intel Xeon).", "optB88-vdW single point on a slab, with a search for lower electronic states, 2 runs (120 to 175 atoms): 33 to 251 s each on 16 vCPUs (AMD EPYC, Intel Xeon).", "RPBE single point on a slab, with a search for lower electronic states, 2 runs (120 to 175 atoms): 40 to 49 s each on 16 vCPUs (AMD EPYC).", "rev-vdW-DF2 force constants of an adsorbate by finite differences in the DFT code, 10 runs (175 atoms): 783 to 2,795 s each on 16 vCPUs (AMD EPYC, Intel Xeon)."]}